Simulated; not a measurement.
{"formula": "U2SnN2", "space_group": "I4/mmm", "property": "orbital make-up of the electronic states", "method": {"name": "r²SCAN, with Löwdin's projections of the states", "program": "our DFT code", "known_error": "In our tests on 61 crystals, our DFT code and VASP agreed within 0.05 eV on a centre and 1 point on a share nine times in ten, but another choice of orbitals often changes a share by 10 to 60% of itself, and typically moves a centre by 0.1 eV, or by 0.3 for an early metal's d and 0.7 for a metal's p."}, "notes": ["Our DFT code projects the states on free atoms' orbitals, made orthogonal by Löwdin's method, and our own script averages over energy, so counts and shares are approximate.", "A shell's centre is the mean energy of the middle 80% of its filled states, over all its element's atoms, and its marks are the means around their 10% and 90% points. Its count includes its share of the bonds, so a formally empty shell has one too.", "What a shell has below the lowest energy that is counted, as in the 2s bands of N, O and F, is left out, so its count can be short.", "Energies are from the Fermi level, and states are counted down to −12 eV, or −17 for Sn 5s. A shell may have gaps between its marks, so its centre is a mean and needn't be a level. Weight in a distant band can pull a mark far out, and the centre too.", "In reality the 5f states of U are much changed by spin–orbit coupling and by correlation, which are left out, so their figures are only a rough guide.", "Densities of states are of both spins, and are converged to about 5%, except beside narrow peaks and in dips. Those at the Fermi level are averaged over about 0.1 eV, so beside a steep edge they take in its tail.", "The rest of the states lies in shells that aren't named, such as most elements' outer s, or in no orbital, as between the atoms. Most metals' empty p shells aren't projected on, so their neighbours' counts and shares take in part of that weight.", "The d shell of U is wide enough to take in part of the neighbours' states, so its weight in the filled states and at the Fermi level can be too high.", "These states are calculated without spin–orbit coupling, which would split Sn 5p.", "The remaining notes are on the crystal's structure and ground state.", "A partly filled 5f shell has several states in r²SCAN, and a calculation can end in one that is up to 0.1 eV per atom above the lowest, with another gap and another ranking of the magnetic orders. In our tests, r²SCAN's volumes for metals with moments on uranium ran from 4% too small to 7% too large. In our tests against measurement, r²SCAN bound U₂N₃ too strongly, by 0.12 to 0.15 eV per atom, though it had UN's formation energy right.", "DFT can miss strong correlation in the 5f bands of uranium, so the real states at the Fermi level may be quite different.", "r²SCAN can give a metal moments that are too large, or that the real one lacks, and can choose the wrong order."], "caution": "The crystal's structure or ground state is in some doubt; see the notes after the results.", "values": {"filled_shells": {"U 6d": {"electrons_per_atom": 2.0, "centre_eV": -4.0, "lower_mark_eV": -6.4, "upper_mark_eV": -1.1}, "U 5f": {"electrons_per_atom": 2.8, "centre_eV": -1.38, "lower_mark_eV": -4.1, "upper_mark_eV": -0.3}, "Sn 5s": {"electrons_per_atom": 1.4, "centre_eV": -7.06, "lower_mark_eV": -7.9, "upper_mark_eV": -4.6}, "Sn 5p": {"electrons_per_atom": 2.6, "centre_eV": -1.61, "lower_mark_eV": -3.7, "upper_mark_eV": -0.6}, "N 2p": {"electrons_per_atom": 3.6, "centre_eV": -4.14, "lower_mark_eV": -5.1, "upper_mark_eV": -2.7}}, "states_at_the_fermi_level_per_eV_per_atom": 0.9, "mean_states_per_eV_per_atom_in_ranges_from_the_fermi_level": {"−1.5 to 0 eV": 0.79, "−0.3 to 0 eV": 0.5, "0 to 0.3 eV": 1.26, "0 to 1.5 eV": 1.81}, "shares_at_the_fermi_level_percent": {"U 5f": 82, "U 6d": 8, "Sn 5p": 7, "N 2p": 1, "the rest": 1}, "states_at_the_fermi_level_per_eV_per_atom_of_its_element": {"U 6d": 0.19, "U 5f": 1.84, "Sn 5s": 0.011, "Sn 5p": 0.31, "N 2p": 0.027}}, "structure": {"cell": {"a": 3.888, "c": 12.788}, "sites": [["U", "4e", 0, 0, 0.3388], ["Sn", "2a", 0, 0, 0], ["N", "4d", 0, 0.5, 0.25]], "relaxed_in": "r²SCAN", "starting_structure": "a calculated one, made by putting other elements into a structure from the Materials Project or the Crystallography Open Database and relaxing it with the learned potential PET-OMat"}, "ground_state": {"method": "r²SCAN", "program": "our DFT code", "energy_above_hull_meV_per_atom": 0, "magnetic_order": "ferromagnetic", "kind_of_order_is_decided_in_this_method": false}, "notes_on_the_results": {"notes": ["Within 1.5 eV of the Fermi level the density of states, per eV and atom and averaged over about 0.1 eV, is highest (3.45) at +1.25 eV. Within 1.5 eV of the Fermi level it is lowest (0.38) at −0.30 eV.", "The remaining notes are on the crystal's structure and ground state.", "The ground state's moments on uranium are the spins alone, without the orbital moments that spin–orbit coupling brings. The real moments on uranium, and their order, may be quite different, and in many such metals they vanish.", "The magnetic order is undecided, since the lowest states are too close to rank with confidence."]}, "run_times": {"this_property": ["Our DFT code, r²SCAN single point with density of states (5 atoms, 10×10×10 k-mesh, 18×18×18 k-mesh for the density of states, spin-polarised): 37 s on 16 vCPUs (Intel Xeon)."]}}